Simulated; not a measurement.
{"formula": "BaHf2F10", "space_group": "C2/c", "property": "relaxed structure and formation energy", "method": {"name": "r²SCAN", "program": "dft", "known_error": "On oxides and halides in our tests, it missed measured formation enthalpies by 0.07 eV per atom and volumes by 1% on average. Its competing phases and elements may have used one too. Put on one zero, their energies agreed within 0.13 meV per atom in nine of ten, but about one magnetic run in fifty ended in another state."}, "notes": ["A learned potential took the relaxation's first steps, and DFT finished it. No distortion of lower symmetry was looked for, except any that an order of spins or orbitals brings, so the crystal may be unstable against one.", "The values with spin–orbit coupling rest on a further run, with no atom moved. All the others leave it out.", "The hull is built from a list of measured and predicted phases of these elements, in the same method. Most of those were relaxed by a learned potential and then loosely by DFT, which in a few left the potential's cell as it was.", "In our tests the cohesive energies of 22 transition metals missed by 0.4 eV per atom on average, and a compound carries its elements' errors in proportion.", "A label such as F1 counts that element's sites, in the structure's order.", "The formation energy is relative to bcc Ba, hcp Hf and F₂ molecules.", "Our list of phases has no other structure of this formula, so none was compared.", "The gap of a halide in r²SCAN is typically 25 to 35% too narrow, by our tests."], "structure": {"cell": {"a": 6.039, "b": 15.633, "c": 8.733, "beta": 106.63}, "sites": [["Ba", "4e", 0, 0.0688, 0.25], ["Hf", "8f", 0.1879, 0.3439, 0.0978], ["F", "4e", 0, 0.2984, 0.25], ["F", "4e", 0, 0.7983, 0.25], ["F", "8f", 0.1117, 0.3597, 0.5625], ["F", "8f", 0.1492, 0.2071, 0.0698], ["F", "8f", 0.1943, 0.0563, -0.0003], ["F", "8f", 0.2401, 0.4319, 0.2667]], "relaxed_in": "r²SCAN", "before_relaxation": {"source": "a guess, made by putting other elements into another crystal's structure, and relaxing or resizing it with learned potentials", "space_group": "C2/c", "cell": {"a": 6.057, "b": 15.609, "c": 8.69, "beta": 106.39}, "sites": [["Ba", "4e", 0, 0.069, 0.25], ["Hf", "8f", 0.1886, 0.3442, 0.0978], ["F", "4e", 0, 0.2989, 0.25], ["F", "4e", 0, 0.7981, 0.25], ["F", "8f", 0.1096, 0.3607, 0.5635], ["F", "8f", 0.1485, 0.2071, 0.0704], ["F", "8f", 0.1947, 0.0557, 0.0002], ["F", "8f", 0.2411, 0.4322, 0.2676]]}}, "values": {"formation_energy_eV_per_atom": -4.135, "energy_above_hull_meV_per_atom": 12, "cohesive_energy_eV_per_atom": 5.95, "band_gap_eV": 7.53, "gap_is_direct": true, "least_direct_gap_eV": 7.53, "density_g_per_cm3": 5.75, "volume_Å3_per_atom": 15.19, "magnetic_order": "none", "formation_energy_with_spin_orbit_eV_per_atom": -4.132, "band_gap_with_spin_orbit_eV": 7.5, "least_direct_gap_with_spin_orbit_eV": 7.5, "dimensions_of_bonding": 3, "is_polar": false, "nearest_neighbours_Å": {"Hf–F": 1.96, "Ba–F": 2.68}, "neighbours": {"Ba": "10 F at 2.68 to 2.96 Å [1 more F at 3.59 Å]", "Hf": "7 F at 1.96 to 2.16 Å", "F1 and F2": "2 Hf at 2.10 Å (140° apart)", "F3 and F6": "1 Hf at 1.96 to 1.97 Å and 1 Ba at 2.68 to 2.69 Å", "F4": "2 Hf at 2.14 and 2.16 Å (113° apart) and 1 Ba at 2.96 Å", "F5": "1 Hf at 2.00 Å and 2 Ba at 2.77 and 2.91 Å"}, "shortest_distances_of_other_pairs_Å": {"Hf–Hf": 3.58}, "lowest_mixture_of_other_formulas": [{"formula": "BaHfF6", "space_group": "P2_1/c", "share_of_atoms": 0.615, "formation_energy_eV_per_atom": -4.192, "structure_is_by_analogy": true}, {"formula": "HfF4", "space_group": "P4_2/m", "share_of_atoms": 0.385, "formation_energy_eV_per_atom": -4.076, "structure_is_by_analogy": true}], "energy_above_that_mixture_meV_per_atom": 12}, "notes_on_the_results": {"notes": ["Through its 10 F, Ba shares edges with 2 Ba and 4 Hf, and corners with 4 Hf. Through its 7 F, Hf shares edges with 2 Ba and 1 Hf, and corners with 2 Ba and 2 Hf.", "The HfF₄ in the mixture lies 6 meV per atom below a measured form, which is in space group C2/c (COD 1539700).", "The relaxed crystal is itself among the listed phases, one built by analogy with a form of BaZr₂F₁₀.", "No moments survive from a start with parallel spins.", "The band gap is direct, at Γ. The valence bands are as high at a point near k = (0.39, 0.07, 0.02), to within 0.01 eV. Here k is in the reciprocal axes of the conventional cell."]}, "run_times": {"relaxation_and_ground_state": ["The learned potential PET-MAD, first guess at the structure, which DFT may not use (26 atoms): 11 s on 4 vCPUs (AMD EPYC).", "r²SCAN single point, 2 runs (26 atoms): 23 s (20 k-points) and 39 s (24 k-points, spin-polarised) on 4 vCPUs (AMD EPYC).", "r²SCAN single point (26 atoms, 96 k-points): 15 s on 16 vCPUs (AMD EPYC).", "r²SCAN relaxation (26 atoms, 24 k-points, 6 steps): 16 s on 16 vCPUs (AMD EPYC).", "r²SCAN single point with band energies, 2 runs (26 atoms, 24 k-points): 15 s (bands at 28 k-points) and 22 s (bands at 69 k-points) on 16 vCPUs.", "r²SCAN+SOC single point with band energies (26 atoms, 20 k-points, bands at 9 k-points): 23 s on 16 vCPUs (Intel Xeon).", "Together these used 29 vCPU-minutes."]}}